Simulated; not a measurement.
{"formula": "Mg3As2", "space_group": "Ia-3", "property": "large polarons", "method": {"name": "r²SCAN, by Fröhlich's model and Feynman's solution of it, from the band masses, the Born charges and the vibrations at Γ", "program": "dft", "known_error": "In our tests on six simple semiconductors and halides, the electrons' coupling lay within 20% of the value that follows from measurements in five (listed by Devreese, arXiv:cond-mat/0004497) and was half of it in CuCl (whose measured phonon we took from memory), and holes, edges of d or f bands and compounds of Pb, Bi or Po weren't tested."}, "notes": ["Spin–orbit coupling is left out. Where an edge is made of the levels of As, other than s levels, it can change that carrier's mass severalfold, and the other values change with the mass.", "Masses are in electron masses, at the polar phonons' energy from each band edge, and α is the Fröhlich coupling. The model leaves out short-range forces, which can trap a carrier whatever its α.", "The remaining notes are on the crystal's structure and ground state.", "The gap in r²SCAN is typically 20 to 30% too narrow, by our tests."], "structure": {"cell": {"a": 12.362}, "sites": [["Mg", "48e", 0.105, 0.1357, 0.6295], ["As", "8a", 0, 0, 0], ["As", "24d", 0.2722, 0, 0.25]], "relaxed_in": "r²SCAN", "starting_structure": "a calculated one from the Materials Project"}, "values": {"electron_frohlich_coupling": 0.599, "electron_polaron_binding_meV": 23, "electron_polaron_mass_m_e": 0.36, "hole_frohlich_coupling": 1.16, "hole_polaron_binding_meV": 44, "hole_polaron_mass_m_e": 1.4, "mean_longitudinal_polar_phonon_meV": 37}, "ground_state": {"method": "r²SCAN", "program": "dft", "energy_above_hull_meV_per_atom": 0, "magnetic_order": "none"}, "notes_on_the_results": {"notes": ["ε∞ is 7.08 and ε₀ is 11.7, and 1/ε∞ − 1/ε₀, as a mean over directions, is 0.0554. The longitudinal polar modes that screen most lie at about 38 meV.", "Electrons, at Γ: the conductivity mass is 0.32, and α uses ⟨√m⟩² = 0.32, over 2 bands. Summed over the polar modes, α is 0.60, and with a mean phonon of 37 meV the length √(ħ/2mω) is 17.9 Å. The polaron is bound by 22.6 meV, and its mass is 0.36.", "Holes, at Γ: the conductivity mass is 1.1, and α uses ⟨√m⟩² = 1.2, over 3 bands. Summed over the polar modes, α is 1.16, and with a mean phonon of 37 meV the length √(ħ/2mω) is 9.2 Å. The polaron is bound by 44.1 meV, and its mass is 1.4. By direction and band, the masses run from about 0.15 to 6.5 or more, so one mass stands for them only roughly. The band is no ellipsoid, and by a rough estimate its warping could change the polaron's mass by a tenth to a fifth.", "Each band within 0.12 eV of an edge is calculated out to 0.4 Å⁻¹ from it, and interpolated smoothly between the calculated directions. The conductivity mass is from the carriers' mean squared speed in those bands, by Boltzmann's weights. Their kT is set to two fifths of the phonons' energy, so that a parabolic band's current would be carried at that energy.", "For the coupling and the range of masses, a band is taken as a parabola in each direction, which understates α and the polaron's mass where it flattens further out. Where it doesn't reach the phonons' energy, the parabola is fitted where it comes nearest to that, and is rough. In the coupling, a split-off band counts by its Boltzmann factor at 300 K, or is left out if it's over 0.04 eV away and flat in some direction. A polaron's mass is the conductivity mass times the factor that Feynman's whole solution gives for the ellipsoid that best fits its band."]}, "run_times": {"this_property": ["r²SCAN DFPT Γ-point phonons, permittivity and Born charges with their ground state (40 atoms, 3×3×3 k-mesh, further k-points of its own for the field's response): 2.6 min on 16 vCPUs (AMD EPYC).", "r²SCAN single point with band energies (40 atoms, 3×3×3 k-mesh, bands at 56 k-points): 43 s on 16 vCPUs (AMD EPYC).", "r²SCAN single point with band energies (40 atoms, 3×3×3 k-mesh, bands at 169 k-points): 3.2 min on 16 vCPUs (Intel Xeon).", "Together these used 1.8 vCPU-hours."]}}